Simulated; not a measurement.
{"formula": "In3GaO6", "space_group": "Ia-3", "property": "surface energy and band edges", "of": {"face": "(1 1 1)", "termination": "3 O, with 3 O at 0.14 Å and 6 O at 0.51 Å beneath it as cut"}, "method": {"name": "r²SCAN on a slab, with HSE06 for the band edges that are marked so", "program": "dft", "known_error": "In our tests on ten faces, ionisation energies were on average 0.4 eV off in HSE06 and 0.8 in r²SCAN, and up to 1.1 and 1.7 too low (MgO), and seven faces' affinities 0.3 and 0.4 eV off on average, and up to 0.9 and 1.2; the surface energy is untested."}, "notes": ["The band edges are the crystal's own, and leave out the face's states in the gap.", "The cut breaks 10.5 In–O (2.13 to 2.22 Å) and 3.5 Ga–O (2.03 Å) bonds per nm², for the two new faces together.", "The slab is bare and stoichiometric. A learned potential (PET-OMat) chose its cut and starting positions, from which r²SCAN relaxed it, with its middle held. A reconstruction may have been missed.", "The remaining notes are on the crystal's structure and ground state.", "The gap of an oxide of Zn, Cd, In or tetravalent Sn in r²SCAN is often half the real one."], "caution": "The crystal's structure or ground state is in some doubt; see the notes after the results.", "values": {"surface_energy_J_per_m2": 0.96, "ionisation_energy_eV": 6.84, "electron_affinity_eV": 5.06, "ionisation_energy_hse06_eV": 7.52, "electron_affinity_hse06_eV": 4.77, "gap_at_face_eV": 1.36, "filled_surface_states_above_valence_top_eV": 0.42, "tensile_surface_stress_averaged_over_directions_N_per_m": 1.9, "outer_atoms_move_out_from_slab_middle_A": {"O": 0.0}}, "structure": {"cell": {"a": 9.935}, "sites": [["In", "24d", 0.2864, 0, 0.25], ["Ga", "8a", 0, 0, 0], ["O", "48e", 0.0868, 0.1331, 0.6291]], "relaxed_in": "r²SCAN", "starting_structure": "an ordered model of a disordered alloy, made by putting other elements into a structure from the Materials Project or the Crystallography Open Database and relaxing it with the learned potential PET-OMat", "slab": {"atoms": 240, "thickness_A": 17.2, "surface_cell": {"a": 14.05, "b": 14.05, "gamma": 60.0}}}, "ground_state": {"method": "r²SCAN", "program": "dft", "energy_above_hull_meV_per_atom": 39, "magnetic_order": "none"}, "notes_on_the_results": {"notes": ["The remaining notes are on the crystal's structure and ground state.", "Another structure of this formula, one from Alexandria in space group R-3, lies 19 meV per atom below the crystal."]}, "run_times": {"this_property": ["The learned potential PET-OMat, first guess at the structure, which DFT may not use (40 atoms): 7 s on 4 vCPUs (AMD EPYC).", "The learned potential PET-OMat, screening and relaxations of candidate slabs, 5 runs: from 10 s (at most 128 atoms) to 5.3 min (at most 200 atoms, 6 faces) on 16 vCPUs (Intel Xeon), summing to 14 min.", "r²SCAN relaxation in a fixed cell, 6 runs (cell with vacuum, 5 steps): from 37 s (80 atoms, 4 k-points) to 6.2 min (320 atoms, 2 k-points) on 16 vCPUs (AMD EPYC), summing to 14 min.", "r²SCAN single point, 13 runs: from 19 s (40 atoms, 36 k-points) to 7.1 min (320 atoms, 4 k-points, cell with vacuum) on 16 vCPUs (AMD EPYC), summing to 27 min.", "r²SCAN single point, 2 runs (40 atoms): 35 s (48 k-points) and 36 s (36 k-points) on 4 vCPUs (AMD EPYC).", "r²SCAN single point (320 atoms, 16 k-points, cell with vacuum): 32 min on 32 vCPUs (Intel Xeon).", "r²SCAN single point with band energies, 3 runs (cell with vacuum): from 2.7 min (240 atoms, 4 k-points, bands at 6 k-points) to 17 min (320 atoms, 4 k-points, bands at 14 k-points) on 16 vCPUs (AMD EPYC), summing to 23 min.", "r²SCAN single point with band energies (40 atoms, 3×3×3 k-mesh, bands at 1 k-point): 12 s on 4 vCPUs (AMD EPYC).", "HSE06 single point with band energies (40 atoms, 3×3×3 k-mesh, bands at 2 k-points): 55 s on 16 vCPUs (AMD EPYC).", "HSE06 single point, 2 runs (cell with vacuum): 12 min (160 atoms, 1 k-point) and 40 min (80 atoms, 4 k-points) on 16 vCPUs (AMD EPYC).", "HSE06 single point (200 atoms, 1 k-point, cell with vacuum): 12 min on 32 vCPUs (AMD EPYC).", "Together these used 58 vCPU-hours.", "These runs were for 3 cuts of its faces together."]}}